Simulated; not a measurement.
{"formula": "Y2Au3Al4Ge", "space_group": "P-4m2", "property": "relaxed structure and formation energy", "method": {"name": "r²SCAN", "program": "our DFT code", "known_error": "On alloys and other crystals with few anions or none in our tests, it missed measured formation enthalpies by 0.05 eV per atom and volumes by 1.5% on average. Its competing phases and elements may have used any of our builds. Put on one zero, their energies agreed within 0.13 meV per atom in nine of ten, but about one magnetic run in fifty ended in another state."}, "notes": ["A learned potential took the relaxation's first steps, and DFT finished it. No distortion of lower symmetry was looked for, except any that an order of spins or orbitals brings, so the crystal may be unstable against one.", "The values with spin–orbit coupling rest on a further run, with no atom moved. All the others leave it out. In our tests on six compounds, our DFT code and VASP differed by 0.01 eV per atom on average in the coupling's effect on the formation energy.", "The hull is built from a list of measured and predicted phases of these elements, in the same method. Most of those were relaxed by a learned potential and then loosely by DFT, which in a few left the potential's cell as it was.", "In our tests the cohesive energies of 22 transition metals missed by 0.4 eV per atom on average, and a compound carries its elements' errors in proportion.", "The states at the Fermi level are averaged over about 0.1 eV.", "A label such as Au1 counts that element's sites, in the structure's order.", "The formation energy is relative to hcp Y (ferromagnetic in r²SCAN, unlike the real metal; the moments lower that metal by about 40 meV per Y atom), fcc Au, fcc Al and diamond Ge.", "Our list of phases has no other structure of this formula, so none was compared."], "values": {"formation_energy_eV_per_atom": -0.706, "energy_above_hull_meV_per_atom": 34, "cohesive_energy_eV_per_atom": 4.38, "band_gap_eV": 0.0, "states_at_fermi_level_per_eV_per_atom": 0.34, "unenhanced_sommerfeld_coefficient_mJ_per_K2_per_mol_of_atoms": 0.8, "density_g_per_cm3": 8.13, "volume_Å3_per_atom": 19.38, "magnetic_order": "none", "formation_energy_with_spin_orbit_eV_per_atom": -0.737, "band_gap_with_spin_orbit_eV": 0.0, "states_at_fermi_level_with_spin_orbit_per_eV_per_atom": 0.36, "dimensions_of_bonding": 3, "is_polar": false, "nearest_neighbours_Å": {"Au–Al": 2.42, "Al–Ge": 2.58, "Y–Al": 3.25}, "neighbours": {"Y": "8 Al (4 at 3.25 and 4 at 3.41 Å), 6 Au (4 at 3.27 and 2 at 3.39 Å) and 2 Ge at 3.39 Å", "Au1": "4 Al at 2.58 Å, 4 Ge at 3.03 Å and 4 Y at 3.39 Å [distorted cuboctahedron]", "Au2": "5 Al (1 at 2.42 and 4 at 2.57 Å) and 4 Y at 3.27 Å", "Al1 and Al2": "4 Au at 2.57 Å, 4 Al at 3.03 Å and 4 Y at 3.41 Å [distorted cuboctahedron]", "Al3": "3 Au (1 at 2.42 and 2 at 2.58 Å), 2 Ge at 2.58 Å and 4 Y at 3.25 Å", "Ge": "4 Al at 2.58 Å, 4 Au at 3.03 Å and 4 Y at 3.39 Å [distorted cuboctahedron]"}, "lowest_mixture_of_other_formulas": [{"formula": "Y4Au9Al13", "space_group": "P-6m2", "share_of_atoms": 0.8, "formation_energy_eV_per_atom": -0.708, "structure_is_by_analogy": true}, {"formula": "Y2Ge3", "space_group": "Fmmm", "share_of_atoms": 0.115, "formation_energy_eV_per_atom": -0.826, "structure_is_from": "our own calculations"}, {"formula": "YAuGe", "space_group": "P6_3mc", "share_of_atoms": 0.069, "formation_energy_eV_per_atom": -0.919, "structure_is_from": "the Materials Project"}, {"formula": "YGe", "space_group": "Cmcm", "share_of_atoms": 0.015, "formation_energy_eV_per_atom": -0.977, "structure_is_from": "the Materials Project"}], "energy_above_that_mixture_meV_per_atom": 34}, "structure": {"cell": {"a": 4.282, "c": 10.569}, "sites": [["Y", "2g", 0, 0.5, 0.2492], ["Au", "1a", 0, 0, 0], ["Au", "2g", 0, 0.5, 0.6342], ["Al", "1c", 0.5, 0.5, 0.5], ["Al", "1d", 0, 0, 0.5], ["Al", "2g", 0, 0.5, 0.8636], ["Ge", "1b", 0.5, 0.5, 0]], "relaxed_in": "r²SCAN", "before_relaxation": {"source": "a calculated one from the Alexandria database", "space_group": "P-4m2", "cell": {"a": 4.285, "c": 10.782}, "sites": [["Y", "2g", 0, 0.5, 0.2473], ["Au", "1a", 0, 0, 0], ["Au", "2g", 0, 0.5, 0.6354], ["Al", "1c", 0.5, 0.5, 0.5], ["Al", "1d", 0, 0, 0.5], ["Al", "2g", 0, 0.5, 0.8623], ["Ge", "1b", 0.5, 0.5, 0]]}}, "notes_on_the_results": {"notes": ["No lower state came from starting with parallel or opposed spins."]}, "run_times": {"relaxation_and_ground_state": ["The learned potential PET-MAD, first guess at the structure, which DFT may not use (10 atoms): 9 s on 4 vCPUs (Intel Xeon).", "Our DFT code, r²SCAN single point, 8 runs (10 atoms): from 9 s (196 k-points, light settings) to 30 s (192 k-points, spin-polarised, light settings) on 4 vCPUs (AMD EPYC), summing to 2.2 min.", "Our DFT code, r²SCAN single point, 4 runs (20 atoms, spin-polarised, light settings): from 15 s to 23 s (both of those: 96 k-points) on 16 vCPUs (AMD EPYC), summing to 71 s.", "Our DFT code, r²SCAN relaxation (10 atoms, 196 k-points, 5 steps): 23 s on 4 vCPUs (AMD EPYC).", "Our DFT code, r²SCAN relaxation (10 atoms, 432 k-points, 5 steps): 10 s on 16 vCPUs (AMD EPYC).", "Our DFT code, r²SCAN single point with band energies (10 atoms, 256 k-points, bands at 115 k-points): 13 s on 16 vCPUs (AMD EPYC).", "Our DFT code, r²SCAN single point with density of states (10 atoms, 147 k-points, 1,176-point k-mesh for the density of states): 10 s on 16 vCPUs (AMD EPYC).", "Our DFT code, r²SCAN+SOC single point with density of states (10 atoms, 147 k-points, 1,176-point k-mesh for the density of states): 17 s on 16 vCPUs (AMD EPYC).", "Together these used 43 vCPU-minutes."]}}